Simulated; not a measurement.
{"formula": "KMgF3", "space_group": "Pm-3m", "property": "relaxed structure and ground state", "method": {"name": "LDA", "program": "dft", "in_general": "The crystal is relaxed with density functional theory in a plane-wave PAW code, using LDA, the local density approximation, with spin. DFT starts from a learned potential's guess (PET-MAD or PET-OMat) where that lies near the starting structure, and from the starting structure too where the guess goes far. A few collinear magnetic orders are tried wherever a moment survives, and the relaxation keeps the starting symmetry unless such an order lowers it. All this is at 0 K, for perfectly ordered crystals, without zero-point energy, spin–orbit coupling, a Hubbard U or long-range dispersion forces.", "caveats": ["Its PAW files were made for PBE, and in tests two programs' LDA formation energies typically differed by 0.01 eV per atom, and by 0.02 in oxides."]}, "structure": {"cell": {"a": 3.908}, "sites": [["K", "1a", 0, 0, 0], ["Mg", "1b", 0.5, 0.5, 0.5], ["F", "3c", 0, 0.5, 0.5]], "relaxed_in": "LDA", "starting_structure": "a measured one from the Crystallography Open Database", "before_relaxation": {"space_group": "Pm-3m", "cell": {"a": 3.99}, "sites": [["K", "1a", 0, 0, 0], ["Mg", "1b", 0.5, 0.5, 0.5], ["F", "3c", 0, 0.5, 0.5]]}}, "values": {"volume_Å3_per_atom": 11.94, "density_g_per_cm3": 3.35, "formation_energy_eV_per_atom": -3.539, "band_gap_eV": 7.44, "least_direct_gap_eV": 7.77, "magnetic_order": "none"}, "measured": ["Measured at an unlisted temperature: a = 3.990 Å (Chakhmouradian et al., Physics and Chemistry of Minerals, 2001; COD 9006966). The relaxed volume is 6.0% smaller."], "notes_on_the_results": {"notes": ["Relaxed KMgF₃: space group Pm-3m, 5 atoms in the primitive cell, 11.94 Å³ per atom, 3.35 g/cm³", "Neighbours: K has 12 F at 2.76 Å [KF₁₂ cuboctahedron]. Mg has 6 F at 1.95 Å [MgF₆ octahedron]. F has 2 Mg at 1.95 Å (180° apart) and 4 K at 2.76 Å. The shortest K–Mg distance is 3.38 Å, K–K 3.91 Å and Mg–Mg 3.91 Å.", "Formation energy: −3.539 eV per atom, from bcc K (space group Im-3m), hcp Mg (space group P6_3/mmc) and F₂ molecules.", "Magnetism: no moments survive from a start with parallel spins.", "Band gap (LDA): 7.44 eV, indirect, from R to Γ. The least direct gap is 7.77 eV, at Γ."]}, "run_times": {"this_calculation": ["LDA single point, 2 runs (5 atoms): 1 s (128 k-points, spin-polarised) and 1 s (686 k-points) on 4 vCPUs (AMD EPYC).", "LDA relaxation (5 atoms, 128 k-points, 4 steps): 2 s on 4 vCPUs (AMD EPYC).", "LDA single point with band energies, 2 runs (5 atoms, 128 k-points): 1 s (bands at 44 k-points) and 1 s (bands at 4 k-points) on 4 vCPUs (AMD EPYC).", "Together these used 24 vCPU-seconds."]}}